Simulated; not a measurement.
{"formula": "C17H15N3S2", "space_group": "P-1", "property": "relaxed structure and formation energy", "method": {"name": "r²SCAN+rVV10", "program": "dft", "known_error": "On molecular and organic crystals with hydrogen in our tests, none with a Hubbard U, it put 14 formation energies 0.1 eV per atom below their measured enthalpies, and made volumes 5% too small, on average. Its competing phases and elements may have used any of our builds. Put on one zero, their energies agreed within 0.13 meV per atom in nine of ten, but about one magnetic run in fifty ended in another state."}, "notes": ["The hull is built from a list of measured and predicted phases of these elements, in the same method. Most of those were relaxed by a learned potential and then loosely by DFT, which in a few left the potential's cell as it was.", "The formation energy leaves out zero-point energy, which matters with so much hydrogen, and in our tests those of compounds rich in N–H bonds lay 0.06 to 0.19 eV per atom below their measured enthalpies.", "The cohesive energy is relative to free atoms, and not to free molecules.", "An organic compound can lie far above the hull and still keep, since its bonds change only over high barriers.", "The groups are judged by their atoms' distances, and leave out bonds to metals.", "A label such as C1 counts that element's sites, in the structure's order.", "The formation energy is relative to graphite, H₂ molecules, N₂ molecules and orthorhombic S₈.", "Our list of phases has no other structure of this formula, so none was compared.", "In a crystal of molecules, the gap in r²SCAN+rVV10 was typically 35 to 45% narrower than by G₀W₀ in our tests."], "structure": {"cell": {"a": 5.588, "b": 11.35, "c": 12.001, "alpha": 101.1, "beta": 91.7, "gamma": 99.26}, "sites": [["C", "2i", 0.0386, 0.3601, 0.103], ["C", "2i", 0.0376, 0.7526, 0.8675], ["C", "2i", 0.0636, 0.7502, 0.4988], ["C", "2i", 0.0818, 0.1498, 0.091], ["C", "2i", 0.1209, 0.2177, 0.4417], ["C", "2i", 0.1493, 0.7147, 0.2093], ["C", "2i", 0.2093, 0.8379, 0.2063], ["C", "2i", 0.2378, 0.3749, 0.0373], ["C", "2i", 0.2785, 0.1658, 0.0245], ["C", "2i", 0.3151, 0.6551, 0.2551], ["C", "2i", 0.3182, 0.3035, 0.4023], ["C", "2i", 0.3457, 0.7064, 0.7261], ["C", "2i", 0.3602, 0.2792, 0.9983], ["C", "2i", 0.4013, 0.1064, 0.313], ["C", "2i", 0.3966, 0.1574, 0.7035], ["C", "2i", 0.4365, 0.903, 0.2517], ["C", "2i", 0.4577, 0.2804, 0.702], ["H", "2i", -0.0286, 0.6658, 0.1754], ["H", "2i", 0.0199, 0.0618, 0.1126], ["H", "2i", 0.0564, 0.5652, 0.8681], ["H", "2i", 0.0817, 0.655, 0.4762], ["H", "2i", 0.08, 0.883, 0.1687], ["H", "2i", 0.198, 0.8163, 0.4704], ["H", "2i", 0.2196, 0.107, 0.6703], ["H", "2i", 0.2416, 0.3679, 0.3607], ["H", "2i", 0.296, 0.4634, 0.016], ["H", "2i", 0.2684, 0.5593, 0.2576], ["H", "2i", 0.295, 0.8711, 0.8048], ["H", "2i", 0.3257, 0.3257, 0.6671], ["H", "2i", 0.3706, 0.0896, 0.9939], ["H", "2i", 0.439, 0.3568, 0.4743], ["H", "2i", 0.5159, 0.292, 0.9477], ["N", "2i", 0.2338, 0.7793, 0.8014], ["N", "2i", 0.4587, 0.2316, 0.3222], ["N", "2i", 0.4936, 0.9721, 0.7494], ["S", "2i", 0.1669, 0.067, 0.4012], ["S", "2i", 0.2693, 0.5555, 0.6848]], "relaxed_in": "r²SCAN+rVV10", "before_relaxation": {"source": "a measured one from the Crystallography Open Database", "space_group": "P-1", "cell": {"a": 5.644, "b": 11.4, "c": 12.26, "alpha": 101.37, "beta": 90.7, "gamma": 99.42}, "sites": [["C", "2i", 0.035, 0.3602, 0.1026], ["C", "2i", 0.0374, 0.7513, 0.8672], ["C", "2i", 0.0589, 0.7486, 0.5008], ["C", "2i", 0.0834, 0.152, 0.0926], ["C", "2i", 0.1242, 0.2198, 0.4409], ["C", "2i", 0.155, 0.7158, 0.2095], ["C", "2i", 0.214, 0.8384, 0.2068], ["C", "2i", 0.231, 0.3745, 0.0364], ["C", "2i", 0.2769, 0.1681, 0.0259], ["C", "2i", 0.3157, 0.6576, 0.2559], ["C", "2i", 0.3209, 0.3058, 0.4017], ["C", "2i", 0.3451, 0.7059, 0.7267], ["C", "2i", 0.3537, 0.28, 0.9982], ["C", "2i", 0.4024, 0.1073, 0.3132], ["C", "2i", 0.4027, 0.1547, 0.7018], ["C", "2i", 0.4345, 0.9038, 0.2526], ["C", "2i", 0.4629, 0.2774, 0.7004], ["H", "2i", 0.008, 0.672, 0.1787], ["H", "2i", 0.034, 0.074, 0.1157], ["H", "2i", 0.048, 0.5764, 0.8733], ["H", "2i", 0.077, 0.665, 0.4827], ["H", "2i", 0.103, 0.8805, 0.1737], ["H", "2i", 0.179, 0.807, 0.4763], ["H", "2i", 0.246, 0.1088, 0.671], ["H", "2i", 0.26, 0.3636, 0.364], ["H", "2i", 0.279, 0.452, 0.0158], ["H", "2i", 0.282, 0.5751, 0.2557], ["H", "2i", 0.283, 0.856, 0.8045], ["H", "2i", 0.351, 0.316, 0.6684], ["H", "2i", 0.358, 0.097, 0.9985], ["H", "2i", 0.423, 0.348, 0.4656], ["H", "2i", 0.485, 0.291, 0.9541], ["N", "2i", 0.235, 0.7786, 0.8015], ["N", "2i", 0.4607, 0.2328, 0.322], ["N", "2i", 0.4951, 0.9705, 0.7497], ["S", "2i", 0.1706, 0.0691, 0.4012], ["S", "2i", 0.2693, 0.5559, 0.6865]]}}, "values": {"formation_energy_eV_per_atom": 0.024, "energy_above_hull_meV_per_atom": 219, "cohesive_energy_eV_per_atom": 5.02, "band_gap_eV": 2.99, "gap_is_direct": true, "least_direct_gap_eV": 2.99, "density_g_per_cm3": 1.47, "volume_Å3_per_atom": 9.94, "magnetic_order": "none", "covalent_groups_of_non_metals_per_formula_unit": {"C17H15N3S2": 1}, "dimensions_of_bonding": 0, "is_polar": false, "nearest_neighbours_Å": {"H–N": 1.04, "C–H": 1.08, "C–N": 1.28, "C–C": 1.33, "C–S": 1.67}, "neighbours": {"C1, C4, C6, C7, C8, C9, C10, C13, C15 and C17": "1 H at 1.08 to 1.09 Å and 2 C at 1.39 to 1.40 Å (C–C–C 119 to 121°)", "C2 and C16": "2 C at 1.40 Å and 1 N at 1.40 to 1.41 Å", "C3": "2 H at 1.08 Å (118° apart) and 1 C at 1.33 Å", "C5": "2 C at 1.33 and 1.50 Å (126° apart) and 1 S at 1.75 Å", "C11": "2 H at 1.09 and 1.10 Å (107° apart), 1 N at 1.47 Å and 1 C at 1.50 Å (N–C–C 108°)", "C12 and C14": "2 N at 1.28 to 1.40 Å (114 to 125° apart) and 1 S at 1.67 to 1.76 Å", "H1, H2, H3, H4, H5, H6, H7, H8, H9, H10, H12, H13, H14 and H15": "1 C at 1.08 to 1.10 Å", "H11": "1 N at 1.04 Å, facing 1 N at 1.71 Å (N–H···N 144°)", "N1": "1 H at 1.04 Å and 2 C at 1.34 and 1.40 Å (C–N–C 131°)", "N2": "3 C (1 at 1.39, 1 at 1.40 and 1 at 1.47 Å)", "N3": "2 C at 1.28 and 1.41 Å (120° apart)", "S1": "2 C at 1.75 and 1.76 Å (93° apart)", "S2": "1 C at 1.67 Å"}, "lowest_mixture_of_other_formulas": [{"formula": "C", "share_of_atoms": 0.439}, {"formula": "(NH4)2S", "space_group": "Fm-3m", "share_of_atoms": 0.409, "formation_energy_eV_per_atom": -0.377, "structure_is_from": "OQMD"}, {"formula": "CH4", "space_group": "I-43m", "share_of_atoms": 0.101, "formation_energy_eV_per_atom": -0.258, "structure_is_from": "the Materials Project"}, {"formula": "(NH4)2S5", "space_group": "P2_1/c", "share_of_atoms": 0.051, "formation_energy_eV_per_atom": -0.3, "structure_is_from": "the Materials Project"}], "energy_above_that_mixture_meV_per_atom": 219}, "measured": ["Measured at 173 K: a = 5.644 Å, b = 11.400 Å, c = 12.260 Å, α = 101.37°, β = 90.70° and γ = 99.42° (Salvador et al., Dalton Transactions, 2023; COD 7712398). The relaxed volume is 3.5% smaller. In the measured cell, the relaxed fractional coordinates put every atom but H within 0.06 Å of its measured place, and every H within 0.21 Å. A measured place of H is often rough, above all where it was found with X-rays, which hardly see H and put it too near the atom that it is bonded to."], "notes_on_the_results": {"notes": ["DFT reaches this structure both by itself and after a learned potential has taken the relaxation's first steps. No distortion of lower symmetry was looked for, except any that an order of spins or orbitals brings, so the crystal may be unstable against one.", "The strongest bonds, judged by their lengths, form separate C₁₇H₁₅N₃S₂ groups, and the shortest contact between those is H–H at 2.33 Å. Between atoms other than H it is C–C at 3.27 Å.", "No moments survive from a start with parallel spins.", "The band gap is direct, at a point near k = (0.07, 0.42, −0.24). The conduction bands are as low at the zone-boundary point k = (0, 0.5, −0.5), to within 0.01 eV. Here k is in the reciprocal axes of the conventional cell."]}, "run_times": {"relaxation_and_ground_state": ["The learned potential PET-MAD, first guess at the structure, which DFT may not use (74 atoms): 58 s on 4 vCPUs (AMD EPYC).", "r²SCAN+rVV10 single point, 2 runs (74 atoms, spin-polarised): 17 s (16 k-points) and 20 s (12 k-points) on 16 vCPUs (AMD EPYC).", "r²SCAN+rVV10 relaxation, 5 runs (74 atoms): from 12 s (16 k-points, 2 steps) to 36 s (12 k-points, 14 steps) on 16 vCPUs (AMD EPYC), summing to 1.9 min.", "r²SCAN+rVV10 single point with band energies, 3 runs (74 atoms, 16 k-points): from 18 s (bands at 41 k-points) to 1.7 min (bands at 87 k-points) on 16 vCPUs, summing to 2.7 min.", "Together these used 87 vCPU-minutes."]}}